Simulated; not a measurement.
{"formula": "Li3Sn2Cl7", "space_group": "Cmc2_1", "property": "Mössbauer parameters", "of": {"nucleus": "119Sn"}, "method": {"name": "r²SCAN", "program": "dft", "known_error": "In our tests its isomer shifts missed 27 measured ones by 0.12 mm/s on average, and its splittings were typically a quarter off, and too large for tin(II)."}, "notes": ["The parameters are for atoms at rest. Velocities are for the γ ray of 23.87 keV. The splitting has the sign of eQVzz, for the excited level's tabulated quadrupole moment Q of −132 mb (Stone, IAEA, INDC(NDS)-0833, 2021).", "The isomer shift is against CaSnO₃ or SnO₂, from the density at the nucleus by a straight line that is fitted to the measured shifts of 27 sites. How well it ranks similar crystals hasn't been tested.", "Spin–orbit coupling is left out, which can move the gradients at and beside Sn. In our tests it moved some heavy elements' by next to nothing, and Bi's in Bi₂Se₃ by over half.", "The remaining notes are on the crystal's structure and ground state.", "The gap of a halide in r²SCAN is typically 25 to 35% too narrow, by our tests."], "caution": "The crystal's structure or ground state is in some doubt; see the notes after the results.", "structure": {"cell": {"a": 23.431, "b": 6.831, "c": 7.247}, "sites": [["Li", "4a", 0, 0.2014, 0], ["Li", "8b", 0.1964, 0.2603, -0.0144], ["Sn", "8b", 0.1047, 0.2262, 0.4115], ["Cl", "4a", 0, 0.0445, 0.7213], ["Cl", "8b", 0.0868, 0.3678, 0.0597], ["Cl", "8b", 0.1626, 0.0467, 0.7188], ["Cl", "8b", 0.2053, 0.3957, 0.3824]], "relaxed_in": "r²SCAN", "starting_structure": "a calculated one from the Alexandria database"}, "values": {"sites": {"Sn": {"isomer_shift_mm_per_s": 4.07, "quadrupole_splitting_mm_per_s": 0.72, "Vzz_1e21_V_per_m2": -8.67, "asymmetry": 0.16, "Vzz_axis": "at 27° to its shortest bond (to Cl)"}}}, "ground_state": {"method": "r²SCAN", "program": "dft", "energy_above_hull_meV_per_atom": 40, "magnetic_order": "none"}, "notes_on_the_results": {"notes": ["By Löwdin's projections, Sn's valence shell holds 1.90 s and 1.35 p electrons, of which the p orbital along the axis of Vzz holds 0.50 electrons, and the two across it 0.42 each on average. These counts move charge from anions to cations, so they compare only between sites with like neighbours, and to about 0.03 electron. In our tests an imbalance of under 0.2 electron followed the gradient poorly. In a few test crystals an s electron was worth about +3.6 mm/s of shift, and a p electron −0.4.", "The remaining notes are on the crystal's structure and ground state.", "The crystal's relaxation moved far from the starting structure."]}, "run_times": {"this_property": ["r²SCAN single point with electric field gradients (24 atoms, 72 k-points): 20 s on 16 vCPUs (Intel Xeon).", "r²SCAN single point (24 atoms, 72 k-points): 37 s on 16 vCPUs (Intel Xeon).", "Together these used 15 vCPU-minutes."]}}